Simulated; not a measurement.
{"step": "CH2C(CH)OH* → CH2C(CH)O* + H*", "face": "Rh(111)", "about": "Part of a network of reactions for the thermal atomic layer deposition of Rh on itself. The slab was cut from the crystal at rev-vdW-DF2's lattice (a = 3.811 Å), and is 6.6 Å thick, with its lowest 50% of atoms held. In rev-vdW-DF2's tests of this slab with Cl, CO and an adatom, a finer k-mesh than the energies' moved an energy of adsorption by up to 0.01 eV (0.6%), a wider cell (where the site was the same) by 0.04 eV (2.1%), and more held layers by 0.06 eV (3.0%), where the percentages are of those energies' mean size. The clean slab has no moment in rev-vdW-DF2, but r²SCAN+rVV10 has a magnetic state that is 3 meV an atom lower, which isn't used.", "method": "Plane-wave PAW DFT in our DFT code. rev-vdW-DF2 made the structures and vibrations, from starts that learned potentials proposed, and r²SCAN+rVV10, optB88-vdW and RPBE are single points on those structures. optB88-vdW is close kin to rev-vdW-DF2, so their agreement shows little, and RPBE has no dispersion, so it binds large fragments too weakly. A star marks what is adsorbed. Each fragment is alone in its cell on a clean face, where a film that grows is crowded and rough. Energies are electronic, with no zero-point energy unless they say so. The slab is Rh64, with its lowest 32 atoms held, in a cell of 1.01 nm² by 22.5 Å, with a dipole correction. Its k-mesh is 2×2 shifted for structures and 3×3 shifted for energies, which are extrapolated from a Gaussian smearing of 0.2 eV. Each energy had a search for lower electronic states. rev-vdW-DF2's also tested for a magnet, and the other methods have spin only where it found one. Wavenumbers are with the slab held still, so by the reduced mass the stretch of a bond to one of its atoms is too low, by up to about half where that atom is much the lighter. Reactants and products are each at their lowest found, and apart, from runs that aren't among those timed here. Atoms count as bonded within 1.22 times the sum of their covalent radii plus 0.1 Å, and hollows of different stacking aren't told apart.", "search": "The learned potential PET-MAD began 18 scans and 40 guesses with the bonds half made, and refined the lowest, which it also tried at 24 other places. Another learned potential climbed from 32 copies of the lowest tops. DFT tried 4 of the lowest paths, and a lower one may exist. Moves between sites and conformers are taken to be faster than the step. One calculator jumped between all these structures, which is the likely cause of any warning on its trajectory's energy.", "known_errors": ["Against 15 barriers of small molecules on Ru, Rh, Ir and NiAl, derived from measurements (three are those of functionals that match molecular beams, one of them RPBE), the mean absolute error was 0.41 eV (46% of the mean size) in rev-vdW-DF2, 0.50 (55%) in r²SCAN+rVV10, 0.35 (39%) in optB88-vdW and 0.16 (18%) in RPBE. On average rev-vdW-DF2 put the 7 from the gas 0.56 eV (77%) too low, the 5 splittings on the surface 0.29 eV (31%) too low and the 3 recombinations 0.28 eV (22%) too high. In rev-vdW-DF2, 29 differences between them of over 0.2 eV (0.87 on average) were 58% off, and 86% had the right sign. So rev-vdW-DF2 missed our pass mark (0.2 eV and 25%, with differences under 50% off and 85% right in sign). RPBE met it. Trends between faces are barely tested. No measured case had a halogen, a precursor or a large ligand, or was on Mo or a silicide.", "A random 162 steps were searched again on PET-MAD alone, about three times as hard and from another seed. In rev-vdW-DF2 its top was over 0.1 eV lower (about 14% of a typical barrier) in 24, and that much higher in 11. Only 10 of the lower ones were converged saddles that lead to the products, and those were at most 0.5 eV lower.", "As a test of the program alone, VASP made r²SCAN+rVV10 single points on the same structures for 1099 steps of smaller fragments without spin. Its barriers differed from our DFT code's by a mean 0.004 eV (0.6% of their mean size), and by at most 0.03."], "outcome": "The top is a saddle that was converged on DFT's forces, with a negative curvature along its mode. DFT relaxations from its two sides gave the structures before and after it. Those could stop at 0.05 eV/Å, so either may be a shelf and no true minimum.", "top_above_the_reactants_eV": {"rev-vdW-DF2": 0.85, "r²SCAN+rVV10": 0.86, "optB88-vdW": 0.88, "RPBE": 1.0, "range": "0.15 eV, 17% of their mean size (0.03 eV without RPBE)"}, "reaction_energy_eV": {"rev-vdW-DF2": 0.13, "r²SCAN+rVV10": 0.0, "optB88-vdW": 0.15, "RPBE": 0.27, "range": "0.27 eV, 196% of their mean size (0.15 eV without RPBE)", "signs": "too near zero to tell"}, "rates": {"about": "By transition-state theory, at kT/h over the highest in free energy of the top and the two sides, with no tunnelling, diffusion or count of equivalent paths. Where two fragments meet, a constant is per site, and is to be multiplied by both coverages. The adsorbate's atoms vibrate harmonically on a rigid slab, with imaginary modes and those under 50 cm⁻¹ raised to that, which understates the entropy of what is loosely bound.", "°C": [200, 300, 400], "forward": {"rev-vdW-DF2_zero_point_change_to_the_top_eV": -0.2, "rev-vdW-DF2_prefactor_over_the_top_at_300_°C_per_s": "3.6e+12", "log10_rate_constant_per_s": {"rev-vdW-DF2": [5.6, 6.8, 7.7], "r²SCAN+rVV10": [5.4, 6.7, 7.6], "optB88-vdW": [5.2, 6.5, 7.5], "RPBE": [3.9, 5.4, 6.5], "range": [1.7, 1.4, 1.2], "range_without_RPBE": [0.4, 0.3, 0.2]}}, "backward": {"rev-vdW-DF2_zero_point_change_to_the_top_eV": -0.06, "rev-vdW-DF2_prefactor_over_the_top_at_300_°C_per_s": "9.4e+12", "log10_rate_constant_per_s": {"rev-vdW-DF2": [5.9, 7.2, 8.1], "r²SCAN+rVV10": [4.4, 5.9, 7.0], "optB88-vdW": [5.8, 7.1, 8.0], "RPBE": [5.8, 7.1, 8.0], "range": [1.5, 1.3, 1.1], "range_without_RPBE": [1.5, 1.3, 1.1]}}}, "in_rev-vdW-DF2": {"apart": {"CH2C(CH)OH*": "C to 3 Rh; C to 1 Rh (×2)", "CH2C(CH)O*": "C to 3 Rh; C to 1 Rh (×2); O to 1 Rh", "H*": "H to 3 Rh"}, "along_the_path": {"before": {"eV_against_the_top_on_the_structures_mesh": -0.82, "parting_O7–H8_Å": 0.98, "bonded": "C to 2 Rh; C to 1 Rh (×2)"}, "top": {"eV_against_the_top_on_the_structures_mesh": 0.0, "parting_O7–H8_Å": 1.44, "bonded": "C to 2 Rh; C to 1 Rh (×2); O to 1 Rh; H to 1 Rh"}, "after": {"eV_against_the_top_on_the_structures_mesh": -0.66, "parting_O7–H8_Å": 3.14, "bonded": "C to 2 Rh; C to 1 Rh (×2); O to 1 Rh; H to 3 Rh"}}, "at_the_top": {"bonds_to_the_slab_Å": {"C1–Rh(s)": [2.03, 2.07], "C3–Rh(s)": [2.17], "C4–Rh(s)": [2.19], "O7–Rh(s)": [2.25], "H8–Rh(s)": [1.88]}, "own_bonds_Å": {"C1–H2": 1.1, "C1–C3": 1.49, "C3–C4": 1.42, "C4–H5": 1.09, "C4–H6": 1.09, "C3–O7": 1.36}, "bader_charge_e": -0.43, "bader_charges_e": {"C1": -0.23, "H2": 0.07, "C3": 0.51, "C4": -0.09, "H5": 0.06, "H6": 0.06, "O7": -0.96, "H8": 0.16}, "work_function_eV": {"clean": 5.43, "with_it": 5.13}, "d_band_centre_of_the_bonded_atoms_when_clean_eV": -1.77, "largest_move_of_a_slab_atom_Å": 0.18, "wavenumbers_cm-1": "1156i 127 152 245 275 344 408 504 531 584 629 682 737 824 899 919 942 1041 1190 1287 1426 2936 3025 3115", "structure_Å": "C1 0.00 0.00 1.62; H2 -0.70 -0.29 2.42; C3 1.41 0.27 2.01; C4 1.91 1.57 2.26; H5 2.93 1.67 2.64; H6 1.21 2.36 2.56; O7 2.24 -0.80 2.15; H8 1.54 -1.75 1.32; Rh(s) 0.26 -1.24 0.04; Rh(s) -0.95 1.13 0.17; Rh(s) 1.75 1.25 0.10; Rh(s) 3.05 -1.15 0.07"}}, "run_times": ["a search for a fragment's poses with the learned potential PET-MAD (72 atoms): 156 s on 16 vCPUs (AMD EPYC).", "a search for a step's saddles with the learned potential PET-MAD (72 atoms): 610 s on 16 vCPUs (AMD EPYC).", "rev-vdW-DF2 search for a saddle and its ends in our DFT code, with the learned potential PET-MAD choosing the steps, 2 runs (72 atoms): 307 to 584 s each on 16 vCPUs (AMD EPYC).", "rev-vdW-DF2 relaxation of a slab in our DFT code (64 atoms): 27 s on 16 vCPUs (AMD EPYC).", "rev-vdW-DF2 single point on a slab in our DFT code, with a search for lower electronic states, 3 runs (64 to 72 atoms): 21 to 254 s each on 16 vCPUs (AMD EPYC).", "r²SCAN+rVV10 single point on a slab in our DFT code, with a search for lower electronic states, 2 runs (64 to 72 atoms): 103 to 124 s each on 16 vCPUs (AMD EPYC).", "optB88-vdW single point on a slab in our DFT code, with a search for lower electronic states, 2 runs (64 to 72 atoms): 40 to 43 s each on 16 vCPUs (AMD EPYC).", "RPBE single point on a slab in our DFT code, with a search for lower electronic states, 2 runs (64 to 72 atoms): 26 to 34 s each on 16 vCPUs (AMD EPYC).", "searches for saddles and their ends with a learned potential, and not DFT (72 atoms): 11 s on one shared H100.", "rev-vdW-DF2 force constants of an adsorbate by finite differences in our DFT code, 2 runs (72 atoms): 333 to 431 s each on 16 vCPUs (AMD EPYC)."]}